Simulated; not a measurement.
{"formula": "Ba3Au4Ge2", "space_group": "C2/m", "property": "Bader charges", "method": {"name": "r²SCAN, with Bader's analysis of the density", "program": "our DFT code", "known_error": "In our tests on over 100 crystals, our DFT code's and VASP's mean charges of an element differed by 0.01 e in the median, and by about 0.3 e at most, in perchlorates, where our DFT code's match a calculation with all the electrons."}, "notes": ["Sites are numbered by element in the order of the structure's list, and are given only where an element's atoms differ by 0.05 e or more.", "A Bader charge is not an oxidation state: in a salt it's usually smaller, and in an alloy it also counts how the atoms share the space.", "Our own script averages the atoms' charges, and gives any maximum of the density on a bond between two like atoms of a non-metal or metalloid to those atoms.", "Electrons between the atoms, as in an electride, count as an atom's unless the density has a maximum there.", "The values leave out spin–orbit coupling."], "values": {"mean_charges_e": {"Ba": 1.35, "Au": -0.81, "Ge": -0.4}, "charges_of_unlike_sites_e": {"Au1": -0.85, "Au2": -0.78}, "mean_basin_volumes_Å3": {"Ba": 27.4, "Au": 30.2, "Ge": 26.3}}, "structure": {"cell": {"a": 12.28, "b": 4.582, "c": 9.214, "beta": 99.58}, "sites": [["Ba", "2a", 0, 0, 0], ["Ba", "4i", 0.3309, 0, 0.3316], ["Au", "4i", 0.0564, 0, 0.3802], ["Au", "4i", 0.2841, 0, 0.9302], ["Ge", "4i", 0.3949, 0, 0.7136]], "relaxed_in": "r²SCAN", "starting_structure": "a calculated one from the Alexandria database"}, "ground_state": {"method": "r²SCAN", "program": "our DFT code", "energy_above_hull_meV_per_atom": 41, "magnetic_order": "none"}, "run_times": {"this_property": ["Our DFT code, r²SCAN single point with Bader charges (9 atoms, 384 k-points): 18 s on 16 vCPUs (AMD EPYC)."]}}